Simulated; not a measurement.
{"formula": "LiZnNbO4", "space_group": "P4_322", "property": "lattice thermal conductivity", "of": {"temperature_K": 600}, "method": {"name": "the phonons' Boltzmann equation with three-phonon, four-phonon and isotope scattering, and wave-like tunnelling between branches, on forces from r²SCAN", "program": "The DFT code, phono3py 4.13 and FourPhonon 1.3, with our own scripts for the force constants", "known_error": "In our tests near 300 K, some in PBEsol, crystals that were too anharmonic for this method or had imaginary modes came out at 0.3 to 4 times the measured value."}, "notes": ["An element's sites are numbered in the order in which the structure lists them.", "Wavevectors q are in the reciprocal axes of the conventional cell.", "The remaining notes are on the crystal's structure and ground state.", "In a wide-gap oxide of Ti, V, Nb, Ta, Mo or W, the gap in r²SCAN is typically 0 to 15% below the measured edge of absorption, by our tests."], "caution": "Some of these results are doubtful; see the notes after them.", "structure": {"cell": {"a": 6.075, "c": 8.356}, "sites": [["Li", "4a", 0, 0.2153, 0], ["Zn", "4c", 0.2589, 0.2589, 0.625], ["Nb", "4b", 0.5, 0.2128, 0], ["O", "8d", 0.0163, 0.2631, 0.2529], ["O", "8d", 0.2657, 0.4816, 0.0159]], "relaxed_in": "r²SCAN", "starting_structure": "a measured one from the Crystallography Open Database"}, "values": {"conductivity_W_per_m_K": null}, "ground_state": {"method": "r²SCAN", "program": "dft", "energy_above_hull_meV_per_atom": 0, "magnetic_order": "none"}, "notes_on_the_results": {"notes": ["The conductivity isn't settled, since at 600 K the calculated widths of its phonons are on average 8.9% of their frequencies, and we trust this perturbation theory only up to 8%. Without four-phonon scattering, whose calculated rates are unsure once they are so high, the mean width would be 5.8%. The fitted force constants give no imaginary phonon.", "The solution itself came to 2.72 W/(m K), as a mean over directions. That and the figures below may be far off, and count as no values. In our tests, crystals that were too anharmonic mostly came out at 0.4 to 0.9 times their measured conductivities, but CuI at 4 times. The force constants were fitted to the forces in 50 randomly displaced supercells, with Born charges found by perturbation theory with r²SCAN.", "By direction, the solution came to 2.61 W/(m K) in the plane of a and b, and 2.93 along c.", "The heat capacity is 3.48 MJ/(m³ K). In displacements as large as classical thermal motion's, the cubic forces are 24% of the harmonic ones. The strongest bonds set that figure, which says little of a loosely held atom. Over all the modes, most of which carry little heat, the phonons' widths are on average 8.9% of their frequencies, and would be 5.8% without four-phonon scattering. Four-phonon collisions make 16% of the scattering of those that carry the heat.", "Half of the heat is carried by phonons below 51 cm⁻¹, and nine tenths below 102, in a spectrum that reaches 834. Half is carried by free paths of over 26 nm, in modes that hold 0.31% of the heat capacity. Half is carried by phonons that are faster than 3.3 km/s, and half by those that live longer than 6.7 ps. These medians follow whichever modes still carry the heat, so more scattering can raise them.", "By frequency, 32% of the heat is carried below 40 cm⁻¹, and from there, in steps of 20 cm⁻¹, the shares are 31, 19, 8, 3, 1, 1, 1 and 0%, with 5% above 200. By branch, counted from the lowest at each wavevector, the first 6 carry 26, 39, 21, 3, 1 and 1%, and the other 78 together 9%.", "These are the 8 modes with the largest shares of the heat on this mesh of 245 wavevectors, each with its number of equivalent wavevectors, its frequency, speed and lifetime, and their joint share: branch 2 at q = (1/7, 0, 0), ×4, 30 cm⁻¹, 3.7 km/s, 34 ps, 9.4%; branch 3 at q = (1/7, 0, 0), ×4, 51 cm⁻¹, 6.2 km/s, 8.6 ps, 6.7%; branch 2 at q = (0, 0, 1/5), ×2, 32 cm⁻¹, 3.7 km/s, 41 ps, 6.1%; branch 3 at q = (1/7, 0, 1/5), ×8, 71 cm⁻¹, 5.8 km/s, 4.6 ps, 5.5%; branch 2 at q = (1/7, 0, 1/5), ×8, 36 cm⁻¹, 3.2 km/s, 14 ps, 5.0%; branch 2 at q = (1/7, 1/7, 1/5), ×8, 51 cm⁻¹, 3.4 km/s, 11 ps, 4.1%; branch 1 at q = (0, 0, 1/5), ×2, 30 cm⁻¹, 3.7 km/s, 27 ps, 3.9%; branch 1 at q = (1/7, 1/7, 0), ×4, 41 cm⁻¹, 3.5 km/s, 17 ps, 3.6%. The modes nearest Γ also stand for the longer waves that the mesh misses, so their shares, and those of the lowest frequencies, depend on the mesh. The four-phonon rates are sampled at random, so the lifetime and share of a mode that is scattered mostly that way can be far off.", "It would be 14% higher without four-phonon scattering, the same with one isotope of each element, and the same by relaxation times, which treat every collision as resisting the flow. Tunnelling between modes gives 28% of it, or 0.77 W/(m K), which is left out of the shares of the heat above. Our own correction for the longest sound waves, which phono3py's mesh samples poorly, gives 16% of the conductivity. In grains of 100 nm, whose walls scatter every phonon, it is 2.14 W/(m K), or 79% as much. That includes 0.77 W/(m K) of tunnelling, which was calculated again with the walls' scattering added to the modes' widths. Of the heat in those grains, tunnelling aside, half is carried below 59 cm⁻¹ and nine tenths below 132, and the lowest three branches carry 80%. With tunnelling, the conductivity within such a grain is 2.08 W/(m K) along a, 2.08 along b and 2.28 along c. Tunnelling isn't calculated again for the mean values without four-phonon scattering and with one isotope of each element, but is held at 0.77 W/(m K).", "By the fitted force constants, the lowest optical mode at Γ is 92 cm⁻¹, moving the atoms mostly perpendicular to c, with 59% of its kinetic energy on Nb, 29% on Zn and 10% on O; and the lowest mode of the waves that double the cell, at X, is 60 cm⁻¹, moving the atoms mostly perpendicular to c, with 40% of its kinetic energy on Nb, 34% on Zn and 24% on O (15% on O2). A mode can be low because its atoms are heavy, so these shares needn't show which atom is held most loosely.", "At 600 K its phonons are strongly damped. Heat then also shifts their frequencies, which is left out, and can change the value by a third or more.", "A separate calculation of its harmonic spectrum, by frozen waves, found no imaginary mode at its own wavevectors."]}, "run_times": {"this_property": ["Drawing of randomly displaced supercells: 2 s on 4 vCPUs (AMD EPYC).", "r²SCAN single point, 54 runs: from 8 s (84 atoms, 4 k-points) to 35 s (140 atoms, 2×2×2 k-mesh) on 16 vCPUs, summing to 13 min.", "r²SCAN DFPT permittivity and Born charges with their ground state (28 atoms, 36 k-points, further k-points of its own for the field's response): 17 s on 16 vCPUs (AMD EPYC).", "phono3py and FourPhonon, phonon Boltzmann transport with three-phonon scattering and randomly sampled four-phonon processes, after a fit of force constants to given forces (28 atoms, 245 three-phonon q-points): 5.8 min on 16 vCPUs (AMD EPYC).", "Together these used 5.0 vCPU-hours."]}}